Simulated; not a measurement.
{"formula": "Cs2Li2PuO4", "space_group": "C2/m", "property": "relaxed structure and formation energy", "method": {"name": "r²SCAN+U (U = 1 eV on Pu)", "program": "dft", "known_error": "On 18 oxides and halides of Np and Pu in our tests, each left out of the fit of its elements' energies, it missed measured formation enthalpies by 0.04 eV per atom on average, but, partly against estimated enthalpies, it put some halides 0.05 to 0.27 too low."}, "notes": ["A learned potential took the relaxation's first steps, and DFT finished it. No distortion of lower symmetry was looked for, except any that an order of spins or orbitals brings, so the crystal may be unstable against one.", "The values with spin–orbit coupling rest on a further run, with no atom moved and the spins started along c. All the others leave it out.", "The hull is built from a list of measured and predicted phases of these elements, in the same method. Most of those were relaxed by a learned potential and then loosely by DFT, which in a few left the potential's cell as it was.", "The energies of the metals with a U, and of O₂, F₂ and Cl₂, each have a shift that is fitted to measured formation enthalpies.", "The density takes Pu's mass number as 244.", "A label such as O1 counts that element's sites, in the structure's order.", "The formation energy is relative to bcc Cs, bcc Li, Pu's fitted energy and O₂'s fitted energy.", "Our list of phases has no other structure of this formula, so none was compared.", "The moments on plutonium are the spins alone, without the orbital moment, which opposes the spin and is usually as large or larger. The real moments on plutonium, and their order, may be quite different, or they may vanish.", "Plutonium has no stable isotope, so this crystal is radioactive.", "Its gap is called direct or indirect in the zone of the magnetic cell, which is twice as large as the crystal's primitive cell and folds its bands.", "The formation energy isn't corrected for spin–orbit coupling.", "In our tests on NpO₂ and PuO₂, the gap in r²SCAN+U was 0.9 to 1.4 eV too narrow (against the measured gaps in McCleskey et al., J. Appl. Phys. 113, 013515, 2013).", "With spin–orbit coupling a gap in r²SCAN+U is usually too narrow, so it needn't be nearer the real one than the gap without.", "r²SCAN+U can choose the wrong magnetic order, or give one to a crystal that really has none."], "caution": "Some of these results are doubtful; see the notes after them.", "values": {"formation_energy_eV_per_atom": -2.346, "energy_above_hull_meV_per_atom": 0, "band_gap_eV": 2.12, "gap_is_direct": false, "least_direct_gap_eV": 2.16, "density_g_per_cm3": 6.55, "volume_Å3_per_atom": 16.55, "magnetic_order": "antiferromagnetic", "kind_of_order_is_decided_in_this_method": true, "net_moment_μB_per_formula_unit": 0.0, "band_gap_with_spin_orbit_eV": 1.83, "dimensions_of_bonding": 3, "is_polar": false, "nearest_neighbours_Å": {"Li–O": 1.99, "Pu–O": 2.22, "Cs–O": 3.06}, "neighbours": {"Cs": "8 O at 3.06 to 3.52 Å, 3 Li (1 at 3.09 and 2 at 3.21 Å) and 1 Cs at 3.48 Å", "Li": "4 O (2 at 1.99, 1 at 2.00 and 1 at 2.01 Å) [LiO₄, with angles of 98, 104, 128 and 129°]", "Pu": "6 O (2 at 2.22 and 4 at 2.31 Å) [PuO₆ octahedron, angles 78 to 102°]", "O1": "3 Li (2 at 1.99 and 1 at 2.00 Å), 1 Pu at 2.22 Å and 4 Cs (2 at 3.06, 1 at 3.48 and 1 at 3.52 Å)", "O2": "1 Li at 2.01 Å, 2 Pu at 2.31 Å and 4 Cs (2 at 3.15 and 2 at 3.31 Å)"}, "shortest_distances_of_other_pairs_Å": {"Li–Li": 2.46, "Li–Pu": 2.96, "Pu–Pu": 3.59, "Cs–Pu": 3.82}, "lowest_mixture_of_other_formulas": [{"formula": "Cs2PuO3", "space_group": "Cmc2_1", "share_of_atoms": 0.667, "formation_energy_eV_per_atom": -2.47, "structure_is_by_analogy": true}, {"formula": "Li2O", "space_group": "Fm-3m", "share_of_atoms": 0.333, "formation_energy_eV_per_atom": -2.031, "structure_is_from": "the Materials Project"}], "energy_above_that_mixture_meV_per_atom": -22}, "structure": {"cell": {"a": 12.725, "b": 3.587, "c": 6.934, "beta": 109.77}, "sites": [["Cs", "4i", 0.1453, 0, 0.5805], ["Li", "4i", 0.319, 0, 0.0185], ["Pu", "2a", 0, 0, 0], ["O", "4i", 0.1852, 0, 0.1082], ["O", "4i", 0.4807, 0, 0.1945]], "relaxed_in": "r²SCAN+U (U = 1 eV on Pu)", "before_relaxation": {"source": "a calculated one from the Alexandria database", "space_group": "C2/m", "cell": {"a": 12.813, "b": 3.601, "c": 7.01, "beta": 109.73}, "sites": [["Cs", "4i", 0.1453, 0, 0.582], ["Li", "4i", 0.3196, 0, 0.0166], ["Pu", "2a", 0, 0, 0], ["O", "4i", 0.1843, 0, 0.1097], ["O", "4i", 0.4816, 0, 0.1921]]}}, "notes_on_the_results": {"notes": ["Through its 4 O, Li shares edges with 2 Li and 2 Pu, and corners with 2 Li (Li–O–Li 129°) and 1 Pu. Through its 6 O, Pu shares edges with 4 Li and 2 Pu, and corners with 2 Li. That count leaves out Cs.", "The relaxed crystal is itself among the listed phases, one from Alexandria.", "Occupations of the f shells' natural orbitals, out of 1 for each spin, with U = 1 eV on Pu: Pu, majority 0.99 × 4, 0.19, 0.15, 0.14 and minority 0.14, 0.11, 0.10, 0.05, 0.04 × 2, 0.01. These 5f orbitals are found without spin–orbit coupling, which would mix them, so the real states are combinations of them.", "The electrons with a U may settle in several states, and this is the lowest that a search found in this cell."]}, "run_times": {"relaxation_and_ground_state": ["The learned potential PET-OMat, first guess at the structure, which DFT may not use (9 atoms): 8 s on 4 vCPUs (AMD EPYC).", "r²SCAN+U single point, 13 runs (spin-polarised): from 28 s (9 atoms, 80 k-points, light settings) to 79 s (18 atoms, 40 k-points, light settings) on 4 vCPUs (Intel Xeon), summing to 10 min.", "r²SCAN+U single point, 7 runs (spin-polarised): from 6 s (18 atoms, 40 k-points, light settings) to 94 s (36 atoms, 48 k-points, light settings) on 16 vCPUs, summing to 4.2 min.", "r²SCAN+U search for the lowest filling of the orbitals, 2 runs (spin-polarised, light settings): 23 s (18 atoms, 8 k-points) and 36 s (9 atoms, 16 k-points) on 4 vCPUs (Intel Xeon).", "r²SCAN+U relaxation, 2 runs (spin-polarised): 58 s (9 atoms, 80 k-points, 8 steps) and 1.7 min (18 atoms, 144 k-points, 4 steps) on 16 vCPUs (Intel Xeon).", "r²SCAN+U single point with band energies, 3 runs (18 atoms, spin-polarised): from 18 s (144 k-points, bands at 52 k-points) to 89 s (144 k-points, bands at 155 k-points) on 16 vCPUs, summing to 2.1 min.", "r²SCAN+U+SOC single point with band energies, 2 runs (18 atoms, 3×3×3 k-mesh): 3.0 min (bands at 12 k-points) and 6.1 min (with a search for the band edges over many further k-points) on 16 vCPUs.", "Together these used 5.6 vCPU-hours."]}}